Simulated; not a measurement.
{"formula": "CoZnGe", "space_group": "P4_2/mmc", "property": "magnetic ground state among collinear orders", "method": {"name": "r²SCAN", "program": "dft", "known_error": "On metals of V to Ni other than oxides and halides in our tests, it told rightly whether a magnet has a net moment or is an antiferromagnet in 82 of 96, made strong magnets' net moments 14% too large on average, and gave moments to 13 of 22 that have no magnetic order. Its competing phases and elements may have used any of our builds. Put on one zero, their energies agreed within 0.13 meV per atom in nine of ten, but about one magnetic run in fifty ended in another state."}, "notes": ["The moments are spins alone, and a site's is that within a sphere whose radius is about 0.4 of its atom's shortest bond.", "The polarisation is averaged over about 0.1 eV.", "Moments that are too large can reverse the polarisation's sign, as they do in iron.", "r²SCAN puts the magnetic metals Cr, Fe and Co too low in energy beside many of their compounds, so one that has been made can seem unstable, most of all where that element is among its competing phases.", "In our tests r²SCAN made most magnetic metals' net moments too large, a few by over half. A weak moment can be several times too large, and even a large one may not be real."], "caution": "Some of these results are doubtful; see the notes after them.", "structure": {"cell": {"a": 4.046, "c": 5.254}, "sites": [["Co", "2e", 0, 0, 0.25], ["Zn", "2c", 0, 0.5, 0], ["Ge", "2d", 0, 0.5, 0.5]], "relaxed_in": "r²SCAN", "starting_structure": "a calculated one from the Alexandria database"}, "values": {"magnetic_order": "ferromagnetic", "kind_of_order_is_decided_in_this_method": false, "net_moment_μB_per_formula_unit": 0.2, "magnetisation_T": 0.054, "site_moments_μB": {"Co": 0.18}, "spin_polarisation_at_fermi_level_percent": 5, "list_of_orders": [{"order": "parallel spins", "energy_meV_per_magnetic_atom": 0}, {"order": "no moments", "energy_meV_per_magnetic_atom": 0.6}, {"order": "spins opposed in half of the Co–Co pairs at 2.63 Å (0.4 μB on Co)", "energy_meV_per_magnetic_atom": 2.1}]}, "ground_state": {"method": "r²SCAN", "program": "dft", "energy_above_hull_meV_per_atom": 73}, "notes_on_the_results": {"notes": ["By their coarse meshes of k-points, the list's energies can be several meV off.", "Another structure of this formula, one built by analogy with a form of MgCoGe, in space group P4/nmm, lies 36 meV per atom below the crystal.", "The magnetic order is undecided, since the lowest states are too close to rank with confidence. The values are for one of them. DFT often gives a metal weak moments that the real one lacks, so this one's may not be real.", "This is the lowest state found from 11 collinear starts. The list's distances and energies, per Co, are from rougher runs with fewer k-points, on the structure relaxed from parallel spins. With the full k-points, and relaxed only where that promised a gain, the best other state lies 0.9 meV per Co higher. An order that turns over less often, as with two layers up and two down, or unevenly, as with one spin in four, lies closer to parallel spins, at +0.6 meV per Co with the full k-points, but isn't counted as the best other state."]}}